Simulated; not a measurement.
{"material": "amorphous Nb₀.₉Ti₀.₁O₂.₄₅ on SiGe", "family": "amorphous insulators on silicon, germanium and other cubic channels", "design": {"channel": "SiGe", "host": "Nb", "guest": "Ti", "share": 0.1, "nitrogen": 0}, "what": "one periodic stack of amorphous Nb₀.₉Ti₀.₁O₂.₄₅ and SiGe(001), with two interfaces", "formula": "Nb30Ti3Ge44O97Si44", "method": "A stack is periodic, with two abrupt interfaces on SiGe(001), and has no native oxide, interlayer, hydrogen or fixed charge. The insulator has just enough extra anions to take the electrons of the faces' cut bonds. The channel is an unstrained, ordered cell of eight atoms, and not a random alloy. The insulator was melted and quenched between the faces by the learned potential PET-MAD, with every mass set to 25 u, under restraints that keep the channel whole, its back bonds free of anions, the anions apart and the film unpolarised. Then r²SCAN relaxed it for up to about eight steps at one k-point, with the channel's inner planes held, and lined up the two sides by the potentials at their atoms. The insulator's edges are medians over 6 cells of the glass alone, which PET-MAD quenched and r²SCAN relaxed. They are from PBE0 with 1/ε∞ of exact exchange, in one snapshot of PET-MAD's zero-point and 300 K vibrations. The channel's edges are HSE06's at r²SCAN's lattice, with the valence edge raised as spin–orbit coupling raises r²SCAN's. The code is our DFT code, but for the channel's lattice and spin–orbit shift and the glass's ε∞, which are VASP's.", "check_against_measurements": {"summary": "This method failed its check, against internal photoemission from one group on 12 channels and photoemission from seven groups on silicon. Between channels, a change in the insulator's conduction edge over the channel's valence edge was 0.68 eV off (root mean square), where 0.5 was allowed and predicting no change gives 0.70. A change of insulator was 0.69 eV off for electrons, against 0.64, and 0.87 for holes, against 0.92. Without silica, both were about twice as far off as predicting no change. Against internal photoemission, the conduction edges of insulators other than silica lay 0.5 eV too low on silicon, on average, and 0.5 eV too high on germanium. Barriers for holes were 0.7 eV too high on average, and Al₂O₃'s and HfO₂'s on silicon 0.9 to 2.3 eV too high. Nine of the alloy channels weren't compared, SiGe among them. The channel's gap, which the barrier for electrons subtracts, is unchecked, as are the density, the permittivity and the bonds.", "properties": {}}, "caveats": ["The potential feels no long-range field, and it sets where the ions near the interface end up, and so the interface's dipole. Melting eight pairs again in r²SCAN moved their mean barriers by up to 0.7 eV, and the standard errors leave that out.", "A stack has a gap if r²SCAN gives it over 0.3 eV at its one k-point. The others are averaged in, and the mean is unsound if they are the majority.", "By our own rule, a cell is partly crystallised if its cations' strongest Bragg peak is over half a perfect crystal's. Glassy ones have 0.15 to 0.4 of it, and some lie between.", "The hybrid's gaps of these glasses can miss those of real films by about 2 eV either way. Silica's is 9.9 eV against a measured 8.9 (Afanas'ev and Stesmans, 2000)."], "this_stack": {"electron_barrier_ev": 0.15, "hole_barrier_ev": 4.371, "r2scan_gap_at_one_k_point_ev": 0.077}, "mean_of_all_stacks": {"electron_barrier_ev": 0.386, "hole_barrier_ev": 4.137, "percent_with_a_gap": 60.0}, "partly_crystallised": false, "strongest_bragg_peak_of_the_cations": 0.272, "mean_atom_of_the_channel_faces": {"bonds_to_insulator_anions": 2.188, "bonds_to_insulator_cations": 0.0, "bonds_along_the_face": 0.0, "share_with_under_four_bonds": 0.0}, "largest_force_left_ev_angstrom": 0.268, "quench_ps": 14.1, "structure_from_learned_potential": {"lattice_angstrom": [[11.106, 0.0, 0.0], [0.0, 11.106, 0.0], [0.0, 0.0, 36.719]], "sites_fractional": [["Si", 0.0507, 0.006, 0.398], ["Ge", 0.3055, 0.2992, 0.378], ["Si", 0.034, 0.506, 0.3796], ["Ge", 0.2234, 0.7269, 0.3745], ["Si", 0.5695, 0.0025, 0.4054], ["Ge", 0.7152, 0.2359, 0.3767], ["Si", 0.506, 0.5028, 0.3726], ["Ge", 0.7113, 0.7084, 0.379], ["Si", 0.1356, 0.3769, 0.339], ["Ge", 0.3984, 0.1136, 0.3462], ["Si", 0.1106, 0.8865, 0.3438], ["Ge", 0.3784, 0.6279, 0.3379], ["Si", 0.6177, 0.3745, 0.3354], ["Ge", 0.886, 0.1124, 0.3467], ["Si", 0.6112, 0.881, 0.3484], ["Ge", 0.8789, 0.6126, 0.3443], ["Si", 0.0013, 0.2467, 0.305], ["Ge", 0.2475, 0.0068, 0.3056], ["Si", 0.9972, 0.7506, 0.3054], ["Ge", 0.2495, 0.5036, 0.3006], ["Si", 0.4965, 0.2436, 0.3018], ["Ge", 0.7458, 0.0006, 0.3064], ["Si", 0.5035, 0.7589, 0.3041], ["Ge", 0.7508, 0.5002, 0.3022], ["Si", 0.1223, 0.125, 0.2647], ["Ge", 0.3778, 0.375, 0.2647], ["Si", 0.1223, 0.625, 0.2647], ["Ge", 0.3778, 0.875, 0.2647], ["Si", 0.6223, 0.125, 0.2647], ["Ge", 0.8778, 0.375, 0.2647], ["Si", 0.6223, 0.625, 0.2647], ["Ge", 0.8778, 0.875, 0.2647], ["Si", 0.0027, 0.0, 0.2268], ["Ge", 0.2472, 0.25, 0.2268], ["Si", 0.0027, 0.5, 0.2268], ["Ge", 0.2472, 0.75, 0.2268], ["Si", 0.5027, 0.0, 0.2268], ["Ge", 0.7472, 0.25, 0.2268], ["Si", 0.5027, 0.5, 0.2268], ["Ge", 0.7472, 0.75, 0.2268], ["Si", 0.1223, 0.375, 0.189], ["Ge", 0.3778, 0.125, 0.189], ["Si", 0.1223, 0.875, 0.189], ["Ge", 0.3778, 0.625, 0.189], ["Si", 0.6223, 0.375, 0.189], ["Ge", 0.8778, 0.125, 0.189], ["Si", 0.6223, 0.875, 0.189], ["Ge", 0.8778, 0.625, 0.189], ["Si", 0.0027, 0.25, 0.1512], ["Ge", 0.2472, 0.0, 0.1512], ["Si", 0.0027, 0.75, 0.1512], ["Ge", 0.2472, 0.5, 0.1512], ["Si", 0.5027, 0.25, 0.1512], ["Ge", 0.7472, 0.0, 0.1512], ["Si", 0.5027, 0.75, 0.1512], ["Ge", 0.7472, 0.5, 0.1512], ["Si", 0.1223, 0.125, 0.1134], ["Ge", 0.3778, 0.375, 0.1134], ["Si", 0.1223, 0.625, 0.1134], ["Ge", 0.3778, 0.875, 0.1134], ["Si", 0.6223, 0.125, 0.1134], ["Ge", 0.8778, 0.375, 0.1134], ["Si", 0.6223, 0.625, 0.1134], ["Ge", 0.8778, 0.875, 0.1134], ["Si", 0.0057, 0.9976, 0.0755], ["Ge", 0.2522, 0.2407, 0.076], ["Si", 0.9979, 0.504, 0.0767], ["Ge", 0.2554, 0.7438, 0.0775], ["Si", 0.5027, 0.0054, 0.0752], ["Ge", 0.7442, 0.2452, 0.0725], ["Si", 0.5098, 0.4965, 0.0751], ["Ge", 0.7499, 0.7465, 0.0744], ["Si", 0.1153, 0.3677, 0.044], ["Ge", 0.3999, 0.1458, 0.0355], ["Si", 0.1319, 0.8687, 0.0412], ["Ge", 0.3928, 0.629, 0.039], ["Si", 0.6099, 0.3674, 0.0328], ["Ge", 0.8887, 0.1224, 0.0359], ["Si", 0.625, 0.877, 0.0389], ["Ge", 0.8879, 0.6313, 0.0351], ["Si", 0.9843, 0.2789, 0.0004], ["Ge", 0.2711, 0.9931, 0.0069], ["Si", 0.0604, 0.7155, 0.0019], ["Ge", 0.2493, 0.4927, 0.0125], ["Si", 0.4619, 0.3308, 0.9816], ["Ge", 0.7686, 0.9796, 0.9993], ["Si", 0.4788, 0.7868, 0.0016], ["Ge", 0.7676, 0.4836, 0.001], ["O", 0.6436, 0.2384, 0.5753], ["O", 0.2191, 0.8106, 0.7428], ["O", 0.9509, 0.6925, 0.6235], ["O", 0.3623, 0.8227, 0.8903], ["Nb", 0.4084, 0.2183, 0.8941], ["O", 0.8352, 0.7938, 0.4914], ["O", 0.5264, 0.0919, 0.8983], ["O", 0.1244, 0.6829, 0.7908], ["O", 0.0626, 0.0667, 0.5399], ["O", 0.6775, 0.7872, 0.8232], ["O", 0.0062, 0.0118, 0.9141], ["O", 0.3401, 0.9248, 0.6869], ["Nb", 0.2192, 0.892, 0.871], ["O", 0.7977, 0.5622, 0.6748], ["Nb", 0.3748, 0.9118, 0.6363], ["O", 0.9993, 0.4247, 0.4156], ["Nb", 0.4726, 0.8307, 0.5306], ["O", 0.4147, 0.8434, 0.4838], ["O", 0.104, 0.992, 0.7568], ["Nb", 0.6542, 0.1526, 0.9275], ["O", 0.0369, 0.2005, 0.8838], ["Nb", 0.9573, 0.1617, 0.5123], ["O", 0.6763, 0.3442, 0.5051], ["O", 0.2191, 0.8969, 0.6205], ["Nb", 0.95, 0.849, 0.9263], ["O", 0.3219, 0.3679, 0.9891], ["O", 0.3985, 0.1963, 0.7595], ["O", 0.1878, 0.9094, 0.4873], ["O", 0.1003, 0.2122, 0.484], ["O", 0.7825, 0.5375, 0.5361], ["O", 0.2054, 0.1207, 0.7017], ["O", 0.9361, 0.8, 0.7855], ["O", 0.0213, 0.1511, 0.4092], ["O", 0.8097, 0.5965, 0.7598], ["O", 0.0442, 0.2288, 0.963], ["O", 0.682, 0.6665, 0.6134], ["O", 0.9563, 0.9322, 0.4241], ["Nb", 0.6233, 0.4692, 0.9209], ["O", 0.8952, 0.6802, 0.9175], ["O", 0.6781, 0.0758, 0.9713], ["O", 0.4436, 0.5382, 0.6419], ["Nb", 0.5266, 0.6115, 0.6004], ["O", 0.3801, 0.1926, 0.8438], ["O", 0.5473, 0.5787, 0.7114], ["Nb", 0.7155, 0.5325, 0.7191], ["O", 0.5341, 0.7474, 0.9625], ["O", 0.4614, 0.7778, 0.6301], ["O", 0.5139, 0.4504, 0.9605], ["O", 0.2515, 0.8666, 0.8198], ["Nb", 0.4313, 0.704, 0.9219], ["O", 0.5934, 0.1388, 0.3915], ["O", 0.5652, 0.9663, 0.5458], ["O", 0.8691, 0.266, 0.5448], ["O", 0.7861, 0.1099, 0.8963], ["O", 0.082, 0.8285, 0.565], ["O", 0.3302, 0.5445, 0.7472], ["Nb", 0.8216, 0.8388, 0.8275], ["Nb", 0.105, 0.8727, 0.7925], ["Nb", 0.2001, 0.6372, 0.7399], ["Nb", 0.3289, 0.2888, 0.8033], ["Nb", 0.9146, 0.0689, 0.8647], ["Nb", 0.5234, 0.114, 0.5721], ["O", 0.0473, 0.5587, 0.7393], ["O", 0.5015, 0.3508, 0.892], ["O", 0.972, 0.4587, 0.8096], ["Nb", 0.3965, 0.5337, 0.6914], ["O", 0.8678, 0.0522, 0.4869], ["O", 0.2569, 0.2558, 0.9173], ["O", 0.2038, 0.3152, 0.7591], ["Nb", 0.2918, 0.2455, 0.7241], ["O", 0.2248, 0.2959, 0.422], ["O", 0.4635, 0.0473, 0.6178], ["O", 0.1847, 0.9952, 0.4174], ["O", 0.3249, 0.9075, 0.5497], ["O", 0.2592, 0.6357, 0.6889], ["Nb", 0.182, 0.9462, 0.7088], ["Nb", 0.7614, 0.3844, 0.4645], ["Nb", 0.961, 0.6038, 0.784], ["O", 0.6728, 0.9779, 0.4374], ["O", 0.837, 0.8991, 0.9619], ["Nb", 0.8887, 0.5709, 0.8804], ["O", 0.316, 0.6216, 0.94], ["O", 0.7004, 0.3102, 0.9312], ["O", 0.6008, 0.5931, 0.3939], ["O", 0.8153, 0.4442, 0.6017], ["O", 0.911, 0.311, 0.473], ["O", 0.4808, 0.2195, 0.953], ["Ti", 0.1669, 0.9307, 0.5363], ["O", 0.5839, 0.4784, 0.577], ["O", 0.816, 0.0092, 0.8249], ["O", 0.752, 0.5526, 0.4629], ["O", 0.0486, 0.7902, 0.9644], ["O", 0.5373, 0.5989, 0.8978], ["O", 0.9041, 0.6636, 0.8376], ["O", 0.3695, 0.8762, 0.9902], ["O", 0.4122, 0.4154, 0.8077], ["O", 0.3565, 0.3677, 0.6929], ["O", 0.4129, 0.4134, 0.3946], ["Ti", 0.8222, 0.5906, 0.6263], ["O", 0.881, 0.3742, 0.9898], ["Nb", 0.2993, 0.9055, 0.4462], ["O", 0.1217, 0.6153, 0.3924], ["O", 0.24, 0.044, 0.8904], ["Nb", 0.7386, 0.3781, 0.5595], ["O", 0.0778, 0.8822, 0.6776], ["O", 0.7456, 0.4931, 0.8801], ["O", 0.7704, 0.7695, 0.4211], ["O", 0.9412, 0.9564, 0.6161], ["O", 0.2836, 0.7686, 0.4193], ["Nb", 0.069, 0.2789, 0.438], ["Nb", 0.0219, 0.3279, 0.845], ["O", 0.7126, 0.3809, 0.7247], ["O", 0.205, 0.0449, 0.9651], ["O", 0.4433, 0.6932, 0.5632], ["Nb", 0.0423, 0.8418, 0.6165], ["O", 0.9145, 0.2105, 0.8299], ["O", 0.0008, 0.4456, 0.8839], ["O", 0.8616, 0.8808, 0.879], ["O", 0.4017, 0.1765, 0.5514], ["O", 0.1777, 0.319, 0.8305], ["O", 0.1391, 0.5968, 0.9936], ["O", 0.438, 0.9866, 0.4248], ["O", 0.1028, 0.804, 0.8934], ["O", 0.0509, 0.9573, 0.8358], ["Nb", 0.8173, 0.897, 0.4516], ["O", 0.7301, 0.5348, 0.9559], ["Nb", 0.1367, 0.1395, 0.9282], ["Ti", 0.7458, 0.6533, 0.5033], ["O", 0.7199, 0.3167, 0.4203], ["O", 0.6084, 0.7269, 0.5146]]}, "structure_after_r2scan": {"lattice_angstrom": [[11.106, 0.0, 0.0], [0.0, 11.106, 0.0], [0.0, 0.0, 36.719]], "sites_fractional": [["Si", 0.069, 0.9941, 0.3933], ["Ge", 0.3177, 0.2953, 0.375], ["Si", 0.0401, 0.4955, 0.379], ["Ge", 0.2327, 0.7151, 0.3748], ["Si", 0.5878, 0.9951, 0.4042], ["Ge", 0.7294, 0.225, 0.3728], ["Si", 0.5174, 0.4969, 0.3701], ["Ge", 0.7205, 0.7012, 0.3765], ["Si", 0.1417, 0.3696, 0.3384], ["Ge", 0.4055, 0.1053, 0.3456], ["Si", 0.1268, 0.8759, 0.3424], ["Ge", 0.3853, 0.6223, 0.3372], ["Si", 0.6262, 0.3657, 0.3342], ["Ge", 0.8941, 0.1019, 0.3446], ["Si", 0.6214, 0.8747, 0.3481], ["Ge", 0.8858, 0.6048, 0.3437], ["Si", 0.0016, 0.245, 0.3042], ["Ge", 0.252, 0.0081, 0.3044], ["Si", 0.9992, 0.7486, 0.3052], ["Ge", 0.2496, 0.5025, 0.3003], ["Si", 0.4957, 0.2419, 0.3014], ["Ge", 0.7464, 0.9989, 0.3052], ["Si", 0.5047, 0.7593, 0.3038], ["Ge", 0.7521, 0.4986, 0.3013], ["Si", 0.1223, 0.125, 0.2647], ["Ge", 0.3778, 0.375, 0.2647], ["Si", 0.1223, 0.625, 0.2647], ["Ge", 0.3778, 0.875, 0.2647], ["Si", 0.6223, 0.125, 0.2647], ["Ge", 0.8778, 0.375, 0.2647], ["Si", 0.6223, 0.625, 0.2647], ["Ge", 0.8778, 0.875, 0.2647], ["Si", 0.0027, 0.0, 0.2268], ["Ge", 0.2472, 0.25, 0.2268], ["Si", 0.0027, 0.5, 0.2268], ["Ge", 0.2472, 0.75, 0.2268], ["Si", 0.5027, 0.0, 0.2268], ["Ge", 0.7472, 0.25, 0.2268], ["Si", 0.5027, 0.5, 0.2268], ["Ge", 0.7472, 0.75, 0.2268], ["Si", 0.1223, 0.375, 0.189], ["Ge", 0.3778, 0.125, 0.189], ["Si", 0.1223, 0.875, 0.189], ["Ge", 0.3778, 0.625, 0.189], ["Si", 0.6223, 0.375, 0.189], ["Ge", 0.8778, 0.125, 0.189], ["Si", 0.6223, 0.875, 0.189], ["Ge", 0.8778, 0.625, 0.189], ["Si", 0.0027, 0.25, 0.1512], ["Ge", 0.2472, 0.0, 0.1512], ["Si", 0.0027, 0.75, 0.1512], ["Ge", 0.2472, 0.5, 0.1512], ["Si", 0.5027, 0.25, 0.1512], ["Ge", 0.7472, 0.0, 0.1512], ["Si", 0.5027, 0.75, 0.1512], ["Ge", 0.7472, 0.5, 0.1512], ["Si", 0.1223, 0.125, 0.1134], ["Ge", 0.3778, 0.375, 0.1134], ["Si", 0.1223, 0.625, 0.1134], ["Ge", 0.3778, 0.875, 0.1134], ["Si", 0.6223, 0.125, 0.1134], ["Ge", 0.8778, 0.375, 0.1134], ["Si", 0.6223, 0.625, 0.1134], ["Ge", 0.8778, 0.875, 0.1134], ["Si", 0.0024, 0.9995, 0.0748], ["Ge", 0.2508, 0.2417, 0.0758], ["Si", 0.9982, 0.5037, 0.0766], ["Ge", 0.2516, 0.7487, 0.0773], ["Si", 0.5002, 0.0058, 0.0742], ["Ge", 0.7428, 0.2457, 0.0717], ["Si", 0.5068, 0.5014, 0.0753], ["Ge", 0.7482, 0.7497, 0.0737], ["Si", 0.1153, 0.369, 0.043], ["Ge", 0.3985, 0.1498, 0.0339], ["Si", 0.1303, 0.8742, 0.0396], ["Ge", 0.388, 0.6331, 0.0388], ["Si", 0.6107, 0.3768, 0.033], ["Ge", 0.8847, 0.1214, 0.0329], ["Si", 0.6197, 0.8755, 0.0358], ["Ge", 0.891, 0.6354, 0.035], ["Si", 0.9842, 0.2807, 0.9996], ["Ge", 0.2709, 0.9956, 0.0054], ["Si", 0.06, 0.7198, 0.0014], ["Ge", 0.2458, 0.498, 0.0118], ["Si", 0.4673, 0.3441, 0.9841], ["Ge", 0.7595, 0.9817, 0.9953], ["Si", 0.4709, 0.7839, 0.9987], ["Ge", 0.7743, 0.4867, 0.002], ["O", 0.6785, 0.2149, 0.5632], ["O", 0.2488, 0.7723, 0.7251], ["O", 0.9718, 0.6695, 0.613], ["O", 0.3552, 0.7983, 0.8835], ["Nb", 0.3855, 0.1852, 0.8809], ["O", 0.8774, 0.7813, 0.4872], ["O", 0.4875, 0.0666, 0.9011], ["O", 0.16, 0.656, 0.7789], ["O", 0.0954, 0.048, 0.5391], ["O", 0.7348, 0.8346, 0.8042], ["O", 0.9925, 0.0245, 0.9154], ["O", 0.3452, 0.8972, 0.6623], ["Nb", 0.2196, 0.8818, 0.8641], ["O", 0.8183, 0.5469, 0.6662], ["Nb", 0.3877, 0.894, 0.6098], ["O", 0.0005, 0.4115, 0.415], ["Nb", 0.5122, 0.7987, 0.5227], ["O", 0.4415, 0.8134, 0.4795], ["O", 0.1607, 0.9607, 0.7456], ["Nb", 0.6107, 0.1618, 0.9265], ["O", 0.0256, 0.202, 0.88], ["Nb", 0.9933, 0.1387, 0.509], ["O", 0.7265, 0.3419, 0.497], ["O", 0.2137, 0.9139, 0.599], ["Nb", 0.9483, 0.8511, 0.9245], ["O", 0.326, 0.3804, 0.9872], ["O", 0.3875, 0.1836, 0.7511], ["O", 0.2313, 0.9057, 0.4912], ["O", 0.1275, 0.1677, 0.4758], ["O", 0.8307, 0.5244, 0.5311], ["O", 0.2267, 0.0892, 0.6883], ["O", 0.9743, 0.786, 0.7742], ["O", 0.0542, 0.1432, 0.4005], ["O", 0.8255, 0.5853, 0.7504], ["O", 0.0484, 0.2352, 0.9614], ["O", 0.7017, 0.6428, 0.603], ["O", 0.9686, 0.9287, 0.4195], ["Nb", 0.642, 0.471, 0.9216], ["O", 0.8947, 0.6892, 0.9111], ["O", 0.6754, 0.0722, 0.9635], ["O", 0.4642, 0.5122, 0.6297], ["Nb", 0.5502, 0.5807, 0.5889], ["O", 0.3629, 0.172, 0.8302], ["O", 0.5657, 0.5483, 0.6994], ["Nb", 0.7348, 0.5146, 0.7099], ["O", 0.514, 0.7335, 0.9591], ["O", 0.4735, 0.7583, 0.6114], ["O", 0.5202, 0.4507, 0.9566], ["O", 0.2921, 0.8533, 0.8117], ["Nb", 0.424, 0.6822, 0.9165], ["O", 0.6107, 0.1339, 0.3925], ["O", 0.6048, 0.9404, 0.535], ["O", 0.908, 0.2518, 0.5405], ["O", 0.7447, 0.1106, 0.8897], ["O", 0.0942, 0.7979, 0.5539], ["O", 0.3494, 0.507, 0.7338], ["Nb", 0.8793, 0.859, 0.8178], ["Nb", 0.1618, 0.8385, 0.7811], ["Nb", 0.2179, 0.6021, 0.7276], ["Nb", 0.2856, 0.2649, 0.7923], ["Nb", 0.8894, 0.0835, 0.8691], ["Nb", 0.5615, 0.0899, 0.5586], ["O", 0.0567, 0.5464, 0.7291], ["O", 0.5002, 0.2971, 0.8872], ["O", 0.9821, 0.4621, 0.8026], ["Nb", 0.4147, 0.5002, 0.6792], ["O", 0.8943, 0.0356, 0.4859], ["O", 0.2532, 0.2449, 0.9095], ["O", 0.1889, 0.2955, 0.7412], ["Nb", 0.2953, 0.2222, 0.7119], ["O", 0.2445, 0.2994, 0.4211], ["O", 0.4903, 0.0289, 0.6035], ["O", 0.1977, 0.9795, 0.4173], ["O", 0.3724, 0.8758, 0.5525], ["O", 0.2713, 0.5927, 0.6758], ["Nb", 0.211, 0.9139, 0.6928], ["Nb", 0.8159, 0.3801, 0.4565], ["Nb", 0.9751, 0.6016, 0.7745], ["O", 0.6918, 0.9687, 0.4362], ["O", 0.8287, 0.8963, 0.9581], ["Nb", 0.8978, 0.5807, 0.8735], ["O", 0.3056, 0.5967, 0.9307], ["O", 0.6979, 0.3107, 0.9267], ["O", 0.6116, 0.5872, 0.3919], ["O", 0.8408, 0.4224, 0.5954], ["O", 0.9549, 0.2938, 0.4721], ["O", 0.49, 0.225, 0.9588], ["Ti", 0.1979, 0.9119, 0.5406], ["O", 0.6144, 0.4499, 0.5663], ["O", 0.8855, 0.033, 0.8197], ["O", 0.8047, 0.5486, 0.4563], ["O", 0.041, 0.7921, 0.9631], ["O", 0.5386, 0.5804, 0.8943], ["O", 0.9143, 0.6703, 0.8299], ["O", 0.3663, 0.8788, 0.9874], ["O", 0.334, 0.4063, 0.8019], ["O", 0.3756, 0.3348, 0.6799], ["O", 0.4227, 0.4095, 0.3918], ["Ti", 0.8425, 0.5704, 0.6177], ["O", 0.8802, 0.3736, 0.9875], ["Nb", 0.3163, 0.8988, 0.445], ["O", 0.1279, 0.605, 0.3923], ["O", 0.2319, 0.0351, 0.8828], ["Nb", 0.775, 0.3576, 0.5511], ["O", 0.0957, 0.8597, 0.6623], ["O", 0.7573, 0.5013, 0.877], ["O", 0.7847, 0.7597, 0.4189], ["O", 0.9365, 0.9269, 0.6024], ["O", 0.294, 0.7589, 0.4197], ["Nb", 0.092, 0.2618, 0.4341], ["Nb", 0.0021, 0.3265, 0.8401], ["O", 0.7405, 0.3633, 0.7158], ["O", 0.2058, 0.0453, 0.961], ["O", 0.4699, 0.6516, 0.5494], ["Nb", 0.0495, 0.8251, 0.6062], ["O", 0.861, 0.2527, 0.8371], ["O", 0.0134, 0.458, 0.8757], ["O", 0.8735, 0.8965, 0.8731], ["O", 0.4451, 0.148, 0.5339], ["O", 0.1271, 0.2545, 0.8134], ["O", 0.1422, 0.6051, 0.9907], ["O", 0.456, 0.9755, 0.4243], ["O", 0.1037, 0.8173, 0.8934], ["O", 0.0839, 0.8923, 0.8256], ["Nb", 0.8371, 0.8846, 0.4482], ["O", 0.7414, 0.543, 0.9556], ["Nb", 0.13, 0.1399, 0.9268], ["Ti", 0.7953, 0.6391, 0.4983], ["O", 0.7555, 0.3093, 0.4158], ["O", 0.6515, 0.7064, 0.5077]]}, "definitions": "The barrier for holes is the channel's valence edge less the insulator's, and that for electrons is the insulator's conduction edge less the channel's. By our own rule, the glass's valence edge passes over one filled level for every 20 anions, which in oxides usually puts it 0.2 to 0.7 eV under the highest, and with nitrogen can put it further. Its conduction edge passes over up to as many empty levels that are spread over fewer than ten atoms.", "run_times": ["r²SCAN and HSE06 on the channel's crystal in our DFT code (8 atoms): 40 s on 16 vCPUs (AMD EPYC).", "melt, quench and vibrations of the glass with PET-MAD, 6 runs (100 atoms): 1,045 to 1,788 s each on 4 vCPUs (Intel Xeon).", "r²SCAN relaxation of the glass in our DFT code, 6 runs (100 atoms): 202 to 709 s each on 16 vCPUs (AMD EPYC, Intel Xeon).", "levels of the glass in our DFT code, once with HSE06 and twice with dielectric-dependent PBE0, 6 runs (100 atoms): 362 to 829 s each on 16 vCPUs (AMD EPYC, Intel Xeon).", "melt and quench of the insulator on the channel with PET-MAD, 10 runs (218 atoms): 491 to 1,138 s each on 16 vCPUs (AMD EPYC, Intel Xeon).", "r²SCAN relaxation of the stack in our DFT code, 10 runs (218 atoms): 275 to 552 s each on 16 vCPUs (AMD EPYC, Intel Xeon)."]}